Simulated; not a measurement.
{"formula": "C11H12ClN3S2", "space_group": "P-1", "property": "relaxed structure and formation energy", "method": {"name": "r²SCAN+rVV10", "program": "dft", "known_error": "On molecular and organic crystals with hydrogen in our tests, none with a Hubbard U, it put 14 formation energies 0.1 eV per atom below their measured enthalpies, and made volumes 5% too small, on average. Its competing phases and elements may have used any of our builds. Put on one zero, their energies agreed within 0.13 meV per atom in nine of ten, but about one magnetic run in fifty ended in another state."}, "notes": ["The hull is built from a list of measured and predicted phases of these elements, in the same method. Most of those were relaxed by a learned potential and then loosely by DFT, which in a few left the potential's cell as it was.", "The formation energy leaves out zero-point energy, which matters with so much hydrogen, and in our tests those of compounds rich in N–H bonds lay 0.06 to 0.19 eV per atom below their measured enthalpies.", "The cohesive energy is relative to free atoms, and not to free molecules.", "An organic compound can lie far above the hull and still keep, since its bonds change only over high barriers.", "The groups are judged by their atoms' distances, and leave out bonds to metals.", "A label such as C1 counts that element's sites, in the structure's order.", "The formation energy is relative to graphite, H₂ molecules, N₂ molecules, orthorhombic S₈ and Cl₂ molecules.", "Our list of phases has no other structure of this formula, so none was compared.", "In a crystal of molecules, the gap in r²SCAN+rVV10 was typically 35 to 45% narrower than by G₀W₀ in our tests."], "structure": {"cell": {"a": 8.544, "b": 8.912, "c": 9.906, "alpha": 63.76, "beta": 76.47, "gamma": 65.81}, "sites": [["C", "2i", 0.0332, 0.1643, 0.289], ["C", "2i", 0.0453, 0.1976, 0.4197], ["C", "2i", 0.0764, 0.6839, 0.4005], ["C", "2i", 0.1865, 0.1543, 0.4875], ["C", "2i", 0.2044, 0.548, 0.2151], ["C", "2i", 0.3287, 0.4009, 0.9601], ["C", "2i", 0.354, 0.8787, 0.9842], ["C", "2i", 0.4046, 0.3128, 0.8624], ["C", "2i", 0.413, 0.3479, 0.0873], ["C", "2i", 0.4276, 0.7921, 0.886], ["C", "2i", 0.4382, 0.8267, 0.1106], ["H", "2i", 0.0314, 0.281, 0.1845], ["H", "2i", 0.0839, 0.8627, 0.6998], ["H", "2i", 0.1447, 0.051, 0.2798], ["H", "2i", 0.2254, 0.687, 0.5372], ["H", "2i", 0.2068, 0.5094, 0.9377], ["H", "2i", 0.2308, 0.9871, 0.9617], ["H", "2i", 0.3173, 0.0784, 0.463], ["H", "2i", 0.3237, 0.5211, 0.3884], ["H", "2i", 0.34, 0.3541, 0.7631], ["H", "2i", 0.3623, 0.8303, 0.7878], ["H", "2i", 0.3839, 0.894, 0.1879], ["H", "2i", 0.4427, 0.3777, 0.2711], ["N", "2i", 0.1019, 0.7104, 0.5151], ["N", "2i", 0.2102, 0.5883, 0.334], ["N", "2i", 0.3554, 0.4287, 0.1918], ["S", "2i", 0.0255, 0.6399, 0.1253], ["S", "2i", 0.1374, 0.2251, 0.635], ["Cl", "2i", 0.455, 0.7202, 0.5138]], "relaxed_in": "r²SCAN+rVV10", "before_relaxation": {"source": "a measured one from the Crystallography Open Database", "space_group": "P-1", "cell": {"a": 8.654, "b": 9.285, "c": 10.028, "alpha": 65.68, "beta": 75.99, "gamma": 64.04}, "sites": [["C", "2i", 0.0306, 0.1621, 0.2909], ["C", "2i", 0.0455, 0.1995, 0.4174], ["C", "2i", 0.0771, 0.6792, 0.4045], ["C", "2i", 0.1848, 0.1613, 0.4789], ["C", "2i", 0.2063, 0.5407, 0.2191], ["C", "2i", 0.3372, 0.3932, 0.9657], ["C", "2i", 0.3502, 0.8796, 0.9866], ["C", "2i", 0.4126, 0.3065, 0.868], ["C", "2i", 0.4189, 0.3432, 0.0881], ["C", "2i", 0.4233, 0.7939, 0.888], ["C", "2i", 0.4329, 0.8293, 0.108], ["H", "2i", 0.0071, 0.2643, 0.2055], ["H", "2i", 0.0616, 0.8773, 0.6862], ["H", "2i", 0.1367, 0.0753, 0.2721], ["H", "2i", 0.202, 0.689, 0.533], ["H", "2i", 0.234, 0.487, 0.948], ["H", "2i", 0.242, 0.971, 0.97], ["H", "2i", 0.297, 0.101, 0.456], ["H", "2i", 0.305, 0.537, 0.381], ["H", "2i", 0.355, 0.339, 0.787], ["H", "2i", 0.369, 0.826, 0.807], ["H", "2i", 0.386, 0.887, 0.175], ["H", "2i", 0.429, 0.393, 0.255], ["N", "2i", 0.1025, 0.7091, 0.5141], ["N", "2i", 0.2113, 0.5844, 0.3352], ["N", "2i", 0.3593, 0.4243, 0.1932], ["S", "2i", 0.0283, 0.6266, 0.1353], ["S", "2i", 0.1376, 0.2342, 0.6241], ["Cl", "2i", 0.4504, 0.7177, 0.5184]]}}, "values": {"formation_energy_eV_per_atom": -0.095, "energy_above_hull_meV_per_atom": 197, "cohesive_energy_eV_per_atom": 4.74, "band_gap_eV": 2.67, "gap_is_direct": false, "least_direct_gap_eV": 2.75, "density_g_per_cm3": 1.54, "volume_Å3_per_atom": 10.62, "magnetic_order": "none", "covalent_groups_of_non_metals_per_formula_unit": {"C11H12N3S2": 1}, "dimensions_of_bonding": 0, "is_polar": false, "nearest_neighbours_Å": {"H–N": 1.03, "C–H": 1.08, "C–N": 1.34, "C–C": 1.35, "C–S": 1.66, "H–Cl": 2.05}, "neighbours": {"C1": "3 H at 1.09 Å and 1 C at 1.48 Å", "C2 and C9": "2 C at 1.35 to 1.48 Å and 1 N at 1.38 to 1.40 Å", "C3 and C5": "2 N at 1.34 to 1.39 Å (111 to 120° apart) and 1 S at 1.66 to 1.72 Å", "C4": "1 H at 1.08 Å, 1 C at 1.35 Å and 1 S at 1.74 Å (C–C–S 112°)", "C6, C7, C8, C10 and C11": "1 H at 1.08 to 1.09 Å and 2 C at 1.39 to 1.40 Å (C–C–C 119 to 121°)", "H1, H2, H3, H5, H6, H7, H9, H10 and H11": "1 C at 1.08 to 1.09 Å", "H4, H8 and H12": "1 N at 1.03 to 1.05 Å, facing 1 Cl at 2.05 to 2.20 Å (N–H···Cl 152 to 160°)", "N1, N2 and N3": "1 H at 1.03 to 1.05 Å and 2 C at 1.34 to 1.40 Å (C–N–C 115 to 132°)", "S1": "1 C at 1.66 Å", "S2": "2 C at 1.72 and 1.74 Å (90° apart)", "Cl": "1 H at 2.05 Å"}, "lowest_mixture_of_other_formulas": [{"formula": "C", "share_of_atoms": 0.379}, {"formula": "(NH4)2S", "space_group": "Fm-3m", "share_of_atoms": 0.284, "formation_energy_eV_per_atom": -0.377, "structure_is_from": "OQMD"}, {"formula": "NH4Cl", "space_group": "P-43m", "share_of_atoms": 0.207, "formation_energy_eV_per_atom": -0.706, "structure_is_from": "the Materials Project"}, {"formula": "(NH4)2S5", "space_group": "P2_1/c", "share_of_atoms": 0.129, "formation_energy_eV_per_atom": -0.3, "structure_is_from": "the Materials Project"}], "energy_above_that_mixture_meV_per_atom": 197}, "measured": ["Measured at an unlisted temperature: a = 8.654 Å, b = 9.285 Å, c = 10.028 Å, α = 65.68°, β = 75.99° and γ = 64.04° (Phukan and Baruah, Crystal Growth & Design, 2014; COD 4510520). The relaxed volume is 6.5% smaller. In the measured cell, the relaxed fractional coordinates put every atom but H within 0.12 Å of its measured place, and every H within 0.31 Å. A measured place of H is often rough, above all where it was found with X-rays, which hardly see H and put it too near the atom that it is bonded to."], "notes_on_the_results": {"notes": ["DFT reaches this structure both by itself and after a learned potential has taken the relaxation's first steps. No distortion of lower symmetry was looked for, except any that an order of spins or orbitals brings, so the crystal may be unstable against one.", "Its volume ends 6% smaller than in the measured structure from which it began. The calculation leaves out thermal and zero-point expansion.", "The strongest bonds, judged by their lengths, form separate C₁₁H₁₂N₃S₂ groups and single Cl atoms, and the shortest contact between those is H–Cl at 2.05 Å. Between atoms other than H it is N–Cl at 3.05 Å.", "No moments survive from a start with parallel spins.", "The band gap is indirect, from the zone-boundary point k = (0.5, 0.5, 0.5) to a point near k = (0.32, −0.08, 0.25). The least direct gap lies at a point near k = (0.18, 0.61, 0.15). Here k is in the reciprocal axes of the conventional cell."]}, "run_times": {"relaxation_and_ground_state": ["The learned potential PET-MAD, first guess at the structure, which DFT may not use (58 atoms): 30 s on 4 vCPUs (Intel Xeon).", "r²SCAN+rVV10 single point, 2 runs (58 atoms, 18 k-points, spin-polarised): 10 to 18 s each on 16 vCPUs.", "r²SCAN+rVV10 relaxation, 4 runs (58 atoms): from 11 s (18 k-points, 2 steps) to 39 s (80 k-points, 2 steps) on 16 vCPUs, summing to 1.8 min.", "r²SCAN+rVV10 single point with band energies, 3 runs (58 atoms, 18 k-points): from 8 s (bands at 15 k-points) to 25 s (bands at 60 k-points) on 16 vCPUs (Intel Xeon), summing to 58 s.", "Together these used 53 vCPU-minutes."]}}